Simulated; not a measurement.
{"formula": "Y2Au2Pb", "space_group": "P4_2/mnm", "property": "Mössbauer parameters", "of": {"nucleus": "197Au"}, "method": {"name": "r²SCAN", "program": "dft", "known_error": "Those of linear gold(I) were 11 to 38% too small, and those of square-planar gold(III) up to 1.9 mm/s off, most of all where the measured one is near zero."}, "notes": ["Spin–orbit coupling is left out, which can move the gradients at and beside Au and Pb. In our tests it moved some heavy elements' by next to nothing, and Bi's in Bi₂Se₃ by over half.", "The line was fitted to shifts from −1.47 to +2.45 mm/s, so one outside that range may be further off."], "structure": {"cell": {"a": 7.992, "c": 7.488}, "sites": [["Y", "4f", 0.1573, 0.1573, 0], ["Y", "4g", 0.3178, 0.6822, 0], ["Au", "8j", 0.3742, 0.3742, 0.2219], ["Pb", "4d", 0, 0.5, 0.25]], "relaxed_in": "r²SCAN", "starting_structure": "a calculated one from the Materials Cloud three-dimensional crystals database, as copied in the data set Massive Atomic Diversity"}, "values": {"sites": {"Au": {"isomer_shift_mm_per_s": null, "quadrupole_splitting_mm_per_s": 1.28, "Vzz_1e21_V_per_m2": 11.0, "asymmetry": 0.79, "Vzz_axis": "at right angles to c"}}}, "ground_state": {"method": "r²SCAN", "program": "dft", "energy_above_hull_meV_per_atom": 3, "magnetic_order": "none"}, "notes_on_the_results": {"notes": ["The parameters are for atoms at rest. Velocities are for the γ ray of 77.3 keV. The splitting has the sign of eQVzz, for the ground level's tabulated quadrupole moment Q of +547 mb (Stone, IAEA, INDC(NDS)-0833, 2021).", "At Au the isomer shift comes out as +5.92 mm/s.", "By Löwdin's projections in the DFT code, Au's d orbitals hold 9.58 electrons, and dxy + dx²−y² − (dxz + dyz)/2 − dz² is −0.01, with z along the axis of Vzz. These counts move charge from anions to cations, so they compare only between sites with like neighbours, and to about 0.03 electron. A positive imbalance makes Vzz more positive, but uneven p orbitals, which aren't counted, often outweigh it.", "The isomer shift is against a source in Pt, from the density at the nucleus by a straight line that is fitted to the measured shifts of 12 sites. It misses those by nearly a fifth of their range, so the shift isn't given as a value."]}, "run_times": {"this_property": ["r²SCAN single point with electric field gradients (20 atoms, 384 k-points): 89 s on 4 vCPUs (Intel Xeon).", "r²SCAN single point with electric field gradients on a coarser k-mesh as a check (20 atoms, 200 k-points): 63 s on 4 vCPUs (Intel Xeon).", "r²SCAN single point (20 atoms, 200 k-points): 22 s on 16 vCPUs (AMD EPYC).", "Together these used 16 vCPU-minutes."]}}